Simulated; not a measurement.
{"subject": "A step of wet etching: the Si–O bond of SiF₃–OSi(OH)₃, attacked in water by water, with no further water molecules", "context": "The cluster is a free molecule that stands for one site of SiO₂, with no lattice to hold it. The etchant is met in rinses and every aqueous bath. Clusters and etchants are crossed systematically, so this needn't be a workable etch, and one step's rate isn't a film's etch rate.", "cluster_smiles": "O[Si](O)(O)[O:2][Si:1](F)(F)F", "etchant_smiles": "[OH2:3]", "numbered_atoms": "1 is the centre, 2 leaves it, and 3 or an atom like it attacks. Protons on N, O, S and halogens are free to move, so the names are of the starting forms.", "total_charge": 0, "method": {"search": "A learned potential (OrbMol-v2), with a correction for the solvent that we fitted to DFT, searched at random for the complexes, intermediates and saddles, with protons passing directly or by way of the other molecules. It kept only paths on which the named etchant breaks the named bond, though a water may bind the centre too, and which leave the cluster's other bonds whole. So an attack by another of the molecules, on another bond or on a capping group may be faster. Most of that search ran on a quicker network that we taught to copy the potential, which then refined the lowest. All structures are closed shells, so no path by way of radicals, or of the solid's own electrons and holes, was searched.", "structures_and_vibrations": "B3LYP-D4 in PySCF, in a C-PCM continuum of water with SMD's radii (but at least 2 Å for metals), then converged the lowest candidates, followed each saddle downhill to both its ends by relaxations in short steps, and gave the vibrations, by differences of its forces. Its basis is def2-SVP on H to F, and def2-TZVP on heavier atoms without the main groups' f functions, with diffuse functions on N, chalcogens and halogens. Every structure, vibration and energy here is from DFT or beyond. ", "energies": "Final energies are single points by PySCF, in the def2-TZVPD basis with density fitting, in SMD's continuum of water at 25 °C, with SMD18's radii for Br and I and at least 2 Å for each metal. Elements past Kr have def2's scalar-relativistic core potentials, and there is no other relativity, no spin–orbit coupling and no counterpoise correction. The second continuum is C-PCM, with 1.2 times the van der Waals radii (1.32 Å for H, and at least 2.4 Å for metals) and no surface tensions. The values in a vacuum are on the same structures. There most ions with two or more negative charges don't bind their last electrons, which only the basis holds in. CCSD(T) is a composite estimate of its basis limit in a vacuum, with ωB97M-V's solvation energy added: Hartree–Fock in quadruple zeta, MP2's correlation extrapolated from triple and quadruple zeta (both by PySCF), and Psi4's DLPNO-CCSD(T) less its local MP2 in triple zeta, with its normal cut-offs, but for a tight one on pairs and looser ones on triples. The bases are jun-cc-pV(n+d)Z for H, B to F and Al to Cl, cc-pwCVnZ for the d block, and aug-cc-pwCVnZ less its highest diffuse shell for the heavier p block, with core potentials from Cu on. The d block's outer cores and the heavier p block's d shells are correlated, and other cores are frozen. On 14 small reactions of ours, the local approximation was 0.014 eV (0.6% of their mean size) from canonical CCSD(T) on average, and at most 0.04 eV (3%), and bound every complex a little too weakly.", "charges_and_bond_orders": "Charges, Wiberg's bond orders (both in intrinsic atomic orbitals) and frontier levels are ωB97M-V's in SMD. Atoms are numbered by their lines in that point's own structure, and angles are in degrees.", "free_energies": "A free energy adds to each method's energy the zero-point and thermal terms of a rigid rotor and harmonic oscillator, with Grimme's free-rotor entropy for soft modes, at 1 mol/L. Each state is the lowest arrangement that was found for it, with no symmetry number or entropy of conformers, so values are for one bond. Changes of conformer and of hydrogen bonds, the moves of protons away from an intermediate's centre or within the reactants' and products' complexes, and a metal's uptake of water are all taken to be fast.", "barriers_and_rates": "The barrier is the largest rise in free energy along the path, from the separate reactants, their complex, or any intermediate that is reached before that rise's top. B3LYP-D4, with estimated thermal terms, judges which minima off the path are so reached. But where such a minimum seemed deep enough to raise the barrier, and its way in lay within about 30 kJ/mol of that top, ωB97M-V at 25 °C settles it for all methods. Every method's barrier is along the path that is lowest by ωB97M-V, which needn't be its own lowest. Rates are Eyring's, with no tunnelling or recrossing. The continuum is that of pure water at 25 °C at every temperature, which is a rough stand-in for a hot or concentrated bath, and its own entropy is counted in the energy. Bringing molecules together costs a gas's entropy here, so a barrier from the separate reactants probably grows too fast with temperature, by roughly 15 kJ/mol in 100 K, and these rates give no reliable activation energy."}, "known_errors": "These calculations missed their check against measurements, in every method. On 31 measured rates of molecules in water, ωB97M-V's barriers are 13 kJ/mol (17%) off on average, which is over a hundredfold in rate. It orders 49 of 53 clearly different pairs of molecules' rates rightly, but its differences are about as far off as the measured ones are large. Against 19 etch rates of Si, Ge and their compounds, each taken as one site's barrier, it's 27 kJ/mol (30%) off, and orders only 16 of 21 clear pairs rightly, so it doesn't predict selectivities. Its 22 activation energies are 30 kJ/mol (51%) too low on average. No molecule tested an oxidation, fluoride's attack on Si, or any bond of Si or Ge but Si–O, and nothing tested HfO₂, ZrO₂, a low-k film or any III–V compound but AlN. For Si–O bonds, ωB97M-V's barriers are 13 kJ/mol (19%) too high on average for four methylsiloxanes with H₃O⁺ and OH⁻, but 30 (30%) too low against six etch rates of silica. In our own tests, three new searches in place of the one, with an earlier and less thorough way of following them up, moved 102 barriers by 4 kJ/mol (6%) on average, 13 of them by over 10, and by at most 26. Converging and vibrating the structures again in a triple-zeta basis on every atom moved 21 smaller cases' barriers by 1.2 kJ/mol (1.4%) on average, and by at most 4. The forces leave out the grid's response. Adding it, on a finer grid, moved 34 structures' free energies by 0.3 kJ/mol on average (0.4% of a typical barrier), and by at most 3.", "separate_reactants": {"about": "The zero of every level is the cluster alone at 1 mol/L, and the etchant together with its waters at 55.3 mol/L, each in the continuum.", "cluster": {"centre": "Si6", "centre's_charge": 2.16, "centre's_neighbours": [{"atoms": "Si6–O5", "group": "O(Si), which leaves", "length_ang": 1.58, "bond_order": 0.79, "charge": -1.03, "hydrogen_bonds_accepted": 0}, {"atoms": "Si6–F7", "group": "F", "length_ang": 1.584, "bond_order": 0.66, "charge": -0.57, "hydrogen_bonds_accepted": 0, "angle_from_the_leaving_atom": 112}, {"atoms": "Si6–F8", "group": "F", "length_ang": 1.582, "bond_order": 0.67, "charge": -0.57, "hydrogen_bonds_accepted": 0, "angle_from_the_leaving_atom": 111}, {"atoms": "Si6–F9", "group": "F", "length_ang": 1.584, "bond_order": 0.66, "charge": -0.57, "hydrogen_bonds_accepted": 0, "angle_from_the_leaving_atom": 112}], "highest_filled_eV": -11.769, "lowest_empty_eV": 0.443, "imaginary_modes_counted_as_real_per_cm": ["36i"]}, "etchant_with_its_waters": {"molecules": "H₂O", "highest_filled_eV": -11.678}}, "mechanism": "associative: the centre takes a new group, and the bond breaks afterwards", "lowest_path_found": [{"point": "the reactants' complex", "molecules": "Si₂H₃O₄F₃ + H₂O", "free_energy_at_25_C_kJ_per_mol": {"ωB97M-V": 5.1, "PBE0-D3(BJ)": 3.7, "r²SCAN-D4": 1.9, "LC-ωPBE-D3(BJ)": 7.2, "CCSD(T)": 7.0, "ωB97M-V in C-PCM": 3.6}, "energy_without_thermal_terms_by_ωB97M-V_kJ_per_mol": -22.9, "centre": "Si6", "centre's_charge": 2.15, "centre's_neighbours": [{"atoms": "Si6–O5", "group": "O(Si), which leaves", "length_ang": 1.575, "bond_order": 0.8, "charge": -1.03, "hydrogen_bonds_accepted": 0}, {"atoms": "Si6–F7", "group": "F", "length_ang": 1.584, "bond_order": 0.66, "charge": -0.57, "hydrogen_bonds_accepted": 0, "angle_from_the_leaving_atom": 113}, {"atoms": "Si6–F8", "group": "F", "length_ang": 1.584, "bond_order": 0.66, "charge": -0.57, "hydrogen_bonds_accepted": 0, "angle_from_the_leaving_atom": 113}, {"atoms": "Si6–F9", "group": "F", "length_ang": 1.588, "bond_order": 0.66, "charge": -0.57, "hydrogen_bonds_accepted": 0, "angle_from_the_leaving_atom": 110}]}, {"point": "saddle 1", "what": "Between the two ends of its descents, Si6–O10 forms.", "unstable_mode_per_cm": "148i", "that_mode_mostly_changes": ["Si6–O10"], "free_energy_at_25_C_kJ_per_mol": {"ωB97M-V": 22.1, "PBE0-D3(BJ)": 25.2, "r²SCAN-D4": 21.3, "LC-ωPBE-D3(BJ)": 26.1, "CCSD(T)": 28.7, "ωB97M-V in C-PCM": 20.7}, "energy_without_thermal_terms_by_ωB97M-V_kJ_per_mol": -16.0, "centre": "Si6", "centre's_charge": 2.09, "centre's_neighbours": [{"atoms": "Si6–O5", "group": "O(Si), which leaves", "length_ang": 1.602, "bond_order": 0.74, "charge": -1.02, "hydrogen_bonds_accepted": 0}, {"atoms": "Si6–F7", "group": "F", "length_ang": 1.624, "bond_order": 0.6, "charge": -0.6, "hydrogen_bonds_accepted": 0, "angle_from_the_leaving_atom": 100}, {"atoms": "Si6–F8", "group": "F", "length_ang": 1.599, "bond_order": 0.64, "charge": -0.57, "hydrogen_bonds_accepted": 0, "angle_from_the_leaving_atom": 119}, {"atoms": "Si6–F9", "group": "F", "length_ang": 1.597, "bond_order": 0.64, "charge": -0.57, "hydrogen_bonds_accepted": 0, "angle_from_the_leaving_atom": 119}, {"atoms": "Si6–O10", "group": "OH₂", "length_ang": 2.253, "bond_order": 0.23, "charge": -0.72, "hydrogen_bonds_accepted": 0, "angle_from_the_leaving_atom": 84}]}, {"point": "intermediate 1", "what": "an adduct", "molecules": "Si₂H₅O₅F₃", "free_energy_at_25_C_kJ_per_mol": {"ωB97M-V": 18.6, "PBE0-D3(BJ)": 20.4, "r²SCAN-D4": 17.2, "LC-ωPBE-D3(BJ)": 20.0, "CCSD(T)": 25.7, "ωB97M-V in C-PCM": 18.8}, "energy_without_thermal_terms_by_ωB97M-V_kJ_per_mol": -19.5, "centre": "Si6", "centre's_charge": 2.07, "centre's_neighbours": [{"atoms": "Si6–O5", "group": "O(Si), which leaves", "length_ang": 1.621, "bond_order": 0.71, "charge": -1.03, "hydrogen_bonds_accepted": 0}, {"atoms": "Si6–F7", "group": "F", "length_ang": 1.61, "bond_order": 0.62, "charge": -0.58, "hydrogen_bonds_accepted": 0, "angle_from_the_leaving_atom": 121}, {"atoms": "Si6–F8", "group": "F", "length_ang": 1.613, "bond_order": 0.62, "charge": -0.59, "hydrogen_bonds_accepted": 0, "angle_from_the_leaving_atom": 121}, {"atoms": "Si6–F9", "group": "F", "length_ang": 1.646, "bond_order": 0.57, "charge": -0.62, "hydrogen_bonds_accepted": 0, "angle_from_the_leaving_atom": 96}, {"atoms": "Si6–O10", "group": "OH₂", "length_ang": 1.993, "bond_order": 0.35, "charge": -0.69, "hydrogen_bonds_accepted": 0, "angle_from_the_leaving_atom": 87}], "imaginary_modes_counted_as_real_per_cm": ["14i"]}, {"point": "saddle 2", "what": "Between the two ends of its descents, H15 moves from O10 to O5.", "unstable_mode_per_cm": "1424i", "that_mode_mostly_changes": ["O5–H15", "O10–H15"], "free_energy_at_25_C_kJ_per_mol": {"ωB97M-V": 115.4, "PBE0-D3(BJ)": 112.3, "r²SCAN-D4": 107.3, "LC-ωPBE-D3(BJ)": 112.6, "CCSD(T)": 128.4, "ωB97M-V in C-PCM": 116.7}, "energy_without_thermal_terms_by_ωB97M-V_kJ_per_mol": 88.3, "centre": "Si6", "centre's_charge": 2.08, "centre's_neighbours": [{"atoms": "Si6–O5", "group": "O(Si), which leaves", "length_ang": 1.826, "bond_order": 0.44, "charge": -0.96, "hydrogen_bonds_accepted": 0}, {"atoms": "Si6–F7", "group": "F", "length_ang": 1.641, "bond_order": 0.58, "charge": -0.61, "hydrogen_bonds_accepted": 0, "angle_from_the_leaving_atom": 167}, {"atoms": "Si6–F8", "group": "F", "length_ang": 1.607, "bond_order": 0.63, "charge": -0.58, "hydrogen_bonds_accepted": 0, "angle_from_the_leaving_atom": 93}, {"atoms": "Si6–F9", "group": "F", "length_ang": 1.613, "bond_order": 0.62, "charge": -0.58, "hydrogen_bonds_accepted": 0, "angle_from_the_leaving_atom": 92}, {"atoms": "Si6–O10", "group": "OH₂", "length_ang": 1.721, "bond_order": 0.58, "charge": -0.79, "hydrogen_bonds_accepted": 0, "angle_from_the_leaving_atom": 74}], "other_changing_bonds": [{"atoms": "O5–H15", "length_ang": 1.245, "bond_order": 0.36}, {"atoms": "O10–H15", "length_ang": 1.203, "bond_order": 0.41}]}, {"point": "intermediate 2", "what": "an adduct", "molecules": "Si₂H₅O₅F₃", "free_energy_at_25_C_kJ_per_mol": {"ωB97M-V": 38.3, "PBE0-D3(BJ)": 43.1, "r²SCAN-D4": 39.0, "LC-ωPBE-D3(BJ)": 40.6, "CCSD(T)": 48.2, "ωB97M-V in C-PCM": 38.8}, "energy_without_thermal_terms_by_ωB97M-V_kJ_per_mol": 1.4, "centre": "Si6", "centre's_charge": 2.06, "centre's_neighbours": [{"atoms": "Si6–O5", "group": "OH(Si), which leaves", "length_ang": 1.991, "bond_order": 0.32, "charge": -0.83, "hydrogen_bonds_accepted": 0}, {"atoms": "Si6–F7", "group": "F", "length_ang": 1.609, "bond_order": 0.62, "charge": -0.58, "hydrogen_bonds_accepted": 0, "angle_from_the_leaving_atom": 85}, {"atoms": "Si6–F8", "group": "F", "length_ang": 1.609, "bond_order": 0.62, "charge": -0.58, "hydrogen_bonds_accepted": 0, "angle_from_the_leaving_atom": 85}, {"atoms": "Si6–F9", "group": "F", "length_ang": 1.645, "bond_order": 0.58, "charge": -0.61, "hydrogen_bonds_accepted": 0, "angle_from_the_leaving_atom": 179}, {"atoms": "Si6–O10", "group": "OH", "length_ang": 1.636, "bond_order": 0.73, "charge": -0.89, "hydrogen_bonds_accepted": 0, "angle_from_the_leaving_atom": 81}]}, {"point": "saddle 3", "what": "Between the two ends of its descents, Si6–O5 breaks.", "unstable_mode_per_cm": "134i", "that_mode_mostly_changes": ["O5–Si6"], "free_energy_at_25_C_kJ_per_mol": {"ωB97M-V": 39.2, "PBE0-D3(BJ)": 44.3, "r²SCAN-D4": 39.7, "LC-ωPBE-D3(BJ)": 43.6, "CCSD(T)": 48.6, "ωB97M-V in C-PCM": 39.6}, "energy_without_thermal_terms_by_ωB97M-V_kJ_per_mol": 3.1, "centre": "Si6", "centre's_charge": 2.08, "centre's_neighbours": [{"atoms": "Si6–O5", "group": "OH(Si), which leaves", "length_ang": 2.221, "bond_order": 0.22, "charge": -0.85, "hydrogen_bonds_accepted": 0}, {"atoms": "Si6–F7", "group": "F", "length_ang": 1.623, "bond_order": 0.61, "charge": -0.6, "hydrogen_bonds_accepted": 0, "angle_from_the_leaving_atom": 180}, {"atoms": "Si6–F8", "group": "F", "length_ang": 1.596, "bond_order": 0.64, "charge": -0.57, "hydrogen_bonds_accepted": 0, "angle_from_the_leaving_atom": 82}, {"atoms": "Si6–F9", "group": "F", "length_ang": 1.597, "bond_order": 0.64, "charge": -0.57, "hydrogen_bonds_accepted": 0, "angle_from_the_leaving_atom": 81}, {"atoms": "Si6–O10", "group": "OH", "length_ang": 1.623, "bond_order": 0.76, "charge": -0.89, "hydrogen_bonds_accepted": 0, "angle_from_the_leaving_atom": 79}], "other_imaginary_modes_counted_as_real_per_cm": ["33i"]}, {"point": "the products' complex", "molecules": "SiH₄O₄ + SiHOF₃", "free_energy_at_25_C_kJ_per_mol": {"ωB97M-V": 20.7, "PBE0-D3(BJ)": 19.8, "r²SCAN-D4": 16.9, "LC-ωPBE-D3(BJ)": 23.6, "CCSD(T)": 24.6, "ωB97M-V in C-PCM": 19.1}, "energy_without_thermal_terms_by_ωB97M-V_kJ_per_mol": -10.5, "centre": "Si6", "centre's_charge": 2.12, "centre's_neighbours": [{"atoms": "Si6–O5", "group": "OH(Si), which leaves", "length_ang": 3.029, "bond_order": 0.04, "charge": -0.9, "hydrogen_bonds_accepted": 0}, {"atoms": "Si6–F7", "group": "F", "length_ang": 1.592, "bond_order": 0.64, "charge": -0.58, "hydrogen_bonds_accepted": 0}, {"atoms": "Si6–F8", "group": "F", "length_ang": 1.588, "bond_order": 0.65, "charge": -0.57, "hydrogen_bonds_accepted": 0}, {"atoms": "Si6–F9", "group": "F", "length_ang": 1.589, "bond_order": 0.65, "charge": -0.57, "hydrogen_bonds_accepted": 0}, {"atoms": "Si6–O10", "group": "OH", "length_ang": 1.586, "bond_order": 0.85, "charge": -0.92, "hydrogen_bonds_accepted": 0}]}], "barrier": {"at_25_C_kJ_per_mol": {"ωB97M-V": 115.4, "PBE0-D3(BJ)": 112.3, "r²SCAN-D4": 107.3, "LC-ωPBE-D3(BJ)": 112.6, "CCSD(T)": 128.4, "ωB97M-V in C-PCM": 116.7}, "range_over_the_methods_kJ_per_mol": 21.1, "that_range_as_percent_of_ωB97M-V's_barrier": 18, "by_ωB97M-V_it_runs": "from the separate reactants to saddle 2", "its_parts_by_ωB97M-V_kJ_per_mol": {"energy_in_a_vacuum": 99.3, "the_continuum": -11.0, "zero_point_energy": -0.7, "thermal_enthalpy": -3.7, "minus_T_times_entropy": 31.5}, "the_same_rise_by_the_structures'_B3LYP-D4_kJ_per_mol": 118.1}, "rates": [{"celsius": 25, "barrier_by_ωB97M-V_kJ_per_mol": 115.4, "log10_of_the_rate_per_second_in_pure_water": {"ωB97M-V": -7.4, "PBE0-D3(BJ)": -6.9, "r²SCAN-D4": -6.0, "LC-ωPBE-D3(BJ)": -6.9, "CCSD(T)": -9.7, "ωB97M-V in C-PCM": -7.7}}, {"celsius": 80, "barrier_by_ωB97M-V_kJ_per_mol": 121.3, "log10_of_the_rate_per_second_in_pure_water": {"ωB97M-V": -5.1, "PBE0-D3(BJ)": -4.6, "r²SCAN-D4": -3.9, "LC-ωPBE-D3(BJ)": -4.7, "CCSD(T)": -7.0, "ωB97M-V in C-PCM": -5.3}}, {"celsius": 160, "barrier_by_ωB97M-V_kJ_per_mol": 129.6, "log10_of_the_rate_per_second_in_pure_water": {"ωB97M-V": -2.7, "PBE0-D3(BJ)": -2.3, "r²SCAN-D4": -1.7, "LC-ωPBE-D3(BJ)": -2.3, "CCSD(T)": -4.2, "ωB97M-V in C-PCM": -2.8}}], "net_reaction": {"about": "That bond's reaction with the neutral reagent, between separate molecules in the continuum with no explicit water, each at 1 mol/L but for water, which is pure. Against eight measured equilibria, ωB97M-V's net reactions are 28 kJ/mol (109%) too favourable for the four in which HF replaces a borate's OH, and 6 (47%) off on average for the rest.", "smiles": "O + O[Si](O)(O)O[Si](F)(F)F >> O[Si](F)(F)F + O[Si](O)(O)O", "free_energy_at_25_C_kJ_per_mol": {"ωB97M-V": -0.7, "PBE0-D3(BJ)": -0.2, "r²SCAN-D4": -0.9, "LC-ωPBE-D3(BJ)": 1.0, "CCSD(T)": 1.4, "ωB97M-V in C-PCM": 0.6}, "energy_without_thermal_terms_by_ωB97M-V_kJ_per_mol": 16.5}, "other_saddles_or_held_points": {"about": "These are the structures' own B3LYP-D4 energies, with no thermal terms, above the reactants' complex. None is on the paths above.", "list": [{"between": ["intermediate 1", "an adduct"], "is_a_saddle": true, "energy_kJ_per_mol": 77.0, "changing_bonds_ang": ["O–H 2.60"]}, {"between": ["the reactants' complex", "an adduct"], "is_a_saddle": true, "energy_kJ_per_mol": 121.7, "changing_bonds_ang": ["Si–O 2.49"]}, {"between": ["the products' complex", "an adduct"], "is_a_saddle": true, "energy_kJ_per_mol": 128.7, "changing_bonds_ang": ["O–Si 2.61", "O–H 1.75"]}]}, "starts_in_the_search": 10877, "series": ["Si–OSi(OH)₃, with OH or F on the centre, in which what changes is the number of F groups on the centre", "SiF–OSi(OH)₃, with F or OSi(OH)₃ on the centre, in which what changes is the number of OSi(OH)₃ groups on the centre", "SiF₃ bound to another Si through O, in which what changes is the group that leaves", "SiF₃ bound to a glass's dopant through O, in which what changes is the group that leaves", "MF₃–OM(OH)₃, in which what changes is the element M", "MF₃–OSi(OH)₃, in which what changes is the element M", "SiF₃–OSi(OH)₃ with each etchant"], "structures_ang": {"the separate cluster": ["O -0.281 1.280 1.276", "Si -0.908 -0.029 0.536", "O -2.305 0.234 -0.246", "O -1.263 -1.268 1.523", "O 0.275 -0.456 -0.522", "Si 1.671 -0.263 -1.237", "F 1.926 1.240 -1.670", "F 1.758 -1.148 -2.545", "F 2.882 -0.685 -0.307", "H -0.795 1.749 1.951", "H -2.367 0.950 -0.896", "H -0.592 -1.604 2.136"], "the reactants' complex": ["O -1.418 0.961 -0.730", "Si -1.230 0.376 0.764", "O -1.495 1.501 1.911", "O -2.293 -0.832 1.007", "O 0.307 -0.196 0.922", "Si 1.746 -0.720 0.553", "F 1.730 -2.051 -0.306", "F 2.622 0.352 -0.217", "F 2.551 -1.070 1.876", "O 0.445 -0.024 -2.345", "H -0.779 0.636 -1.424", "H -0.925 2.285 1.952", "H -2.371 -1.236 1.885", "H 0.978 0.642 -2.807", "H 0.132 -0.623 -3.042"], "saddle 1": ["O 2.538 0.050 0.702", "Si 1.322 0.286 -0.352", "O 1.779 1.449 -1.389", "O 0.902 -1.038 -1.214", "O -0.044 0.673 0.446", "Si -1.604 0.636 0.805", "F -1.810 2.147 1.363", "F -2.684 0.697 -0.372", "F -2.086 -0.136 2.118", "O -1.460 -1.498 0.096", "H 2.407 -0.530 1.468", "H 2.198 2.258 -1.057", "H 1.553 -1.532 -1.735", "H -0.746 -1.607 -0.570", "H -2.267 -1.855 -0.308"], "intermediate 1": ["O 0.861 0.886 2.356", "Si 0.207 1.068 0.878", "O -1.407 0.789 0.810", "O 0.477 2.597 0.402", "O 0.807 -0.030 -0.158", "Si 0.641 -1.145 -1.323", "F 0.830 -2.713 -1.008", "F -0.099 -0.793 -2.712", "F 2.154 -0.973 -1.949", "O -1.197 -1.449 -0.613", "H 0.886 0.010 2.769", "H -2.041 1.250 1.379", "H 1.349 3.001 0.526", "H -1.600 -0.676 -0.142", "H -1.867 -1.819 -1.213"], "saddle 2": ["O -1.162 -2.493 -0.175", "Si -1.190 -0.881 0.045", "O -1.581 -0.401 1.554", "O -2.245 -0.391 -1.094", "O 0.311 -0.250 -0.173", "Si 1.318 1.207 0.270", "F 2.410 2.430 0.345", "F 1.565 0.683 1.769", "F 0.044 2.186 0.127", "O 2.140 0.447 -1.038", "H -0.592 -3.037 0.390", "H -2.468 -0.588 1.898", "H -2.467 0.551 -1.159", "H 2.722 0.837 -1.711", "H 1.196 -0.299 -1.047"], "intermediate 2": ["O 2.021 0.670 0.395", "Si 0.990 -0.501 0.844", "O 0.115 -0.170 2.171", "O 1.811 -1.878 1.069", "O -0.034 -0.907 -0.440", "Si -1.345 0.305 -1.321", "F -2.432 -0.828 -0.970", "F -0.532 -0.010 -2.673", "F -2.417 1.334 -2.025", "O -0.775 1.336 -0.185", "H 1.662 1.554 0.217", "H -0.466 0.607 2.152", "H 2.516 -1.936 1.731", "H 0.026 -1.810 -0.800", "H -1.141 2.234 -0.165"], "saddle 3": ["O 1.285 -0.980 1.589", "Si -0.280 -0.894 1.150", "O -1.126 0.330 1.811", "O -0.899 -2.306 1.659", "O -0.419 -0.770 -0.512", "Si 0.296 0.967 -1.697", "F 0.828 2.230 -2.568", "F -1.243 1.022 -2.118", "F 1.101 -0.190 -2.450", "O 0.725 1.404 -0.194", "H 1.873 -0.276 1.274", "H -0.919 1.228 1.509", "H -1.857 -2.445 1.650", "H 1.162 2.263 -0.073", "H -0.528 -1.585 -1.030"], "the products' complex": ["O 1.175 0.218 -2.676", "Si 0.005 0.371 -1.553", "O -0.591 -1.069 -1.028", "O -1.097 1.285 -2.329", "O 0.507 0.973 -0.123", "Si 0.106 -0.371 2.562", "F -0.041 -0.951 4.037", "F -0.639 1.032 2.596", "F 1.658 -0.080 2.388", "O -0.506 -1.452 1.577", "H 1.973 -0.288 -2.462", "H -1.001 -1.706 -1.633", "H -1.910 1.540 -1.867", "H 0.920 1.847 -0.072", "H -0.559 -1.350 0.585"]}, "run_times": ["search by a learned potential (OrbMol-v2) plus a model of solvation, 2 runs (12 to 15 atoms): 83 to 1,367 s each on 16 vCPUs (AMD EPYC, Intel Xeon).", "convergence of saddles, with the descents to their ends, by B3LYP-D4 in C-PCM water, in PySCF, 8 runs (15 atoms): 166 to 387 s each on 8 vCPUs (AMD EPYC, Intel Xeon).", "relaxation of the lowest candidates by B3LYP-D4 in C-PCM water, in PySCF, 5 runs (15 atoms): 21 to 281 s each on 8 vCPUs (AMD EPYC, Intel Xeon).", "vibrations by B3LYP-D4 in C-PCM water, in PySCF, 8 runs (12 to 15 atoms): 113 to 244 s each on 16 vCPUs (AMD EPYC).", "def2-TZVPD single points in PySCF, in four functionals in SMD water, and in ωB97M-V also in C-PCM and a vacuum, 14 runs (3 to 15 atoms): 18 to 687 s each on 4 vCPUs (AMD EPYC, Intel Xeon).", "relaxation of the lowest candidates by B3LYP-D4 in C-PCM water, in PySCF, 4 runs (3 to 12 atoms): 16 to 435 s each on 4 vCPUs (AMD EPYC).", "search by a learned potential (OrbMol-v2) plus a model of solvation, 3 runs (3 to 9 atoms): 10 to 208 s each on 4 vCPUs (AMD EPYC).", "vibrations by B3LYP-D4 in C-PCM water, in PySCF, 3 runs (3 to 9 atoms): 7 to 62 s each on 4 vCPUs (AMD EPYC)."]}